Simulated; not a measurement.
{"formula": "KLiMn2Si4O12", "space_group": "C2/m", "property": "orbital make-up of the electronic states", "method": {"name": "r²SCAN+U (U = 1.7 eV on Mn), with Löwdin's projections of the states", "program": "our DFT code", "known_error": "In our tests on eleven compounds of Cr to Ni, VASP's U, which acts on other orbitals than our DFT code's, gave the d states 1 to 9 points more of the valence edge, in one made the lowest empty state another band's, and moved the d states' centre up by up to 0.4 eV and the anion's p down by up to 0.6 in the five where those were compared, while another choice of orbitals often changes a share by 10 to 60% of itself."}, "notes": ["Our DFT code projects the states on free atoms' orbitals, made orthogonal by Löwdin's method, and our own script averages over energy, so counts and shares are approximate.", "A shell's centre is the mean energy of the middle 80% of its filled states, over all its element's atoms, and its marks are the means around their 10% and 90% points. Its count includes its share of the bonds, so a formally empty shell has one too.", "What a shell has below the lowest energy that is counted, as in the 2s bands of N, O and F, is left out, so its count can be short.", "Energies are from the valence-band top, and states are counted down to −12 eV, or −17 for K 3p. A shell may have gaps between its marks, so its centre is a mean and needn't be a level. Weight in a distant band can pull a mark far out, and the centre too.", "The U lowers the filled states of the shell that it acts on and raises the empty ones, so these figures depend on its size.", "The shares of the highest filled and the lowest empty state are means over any states that are degenerate with them. Those within 0.3 eV can differ, since a flatter band nearby can outweigh that state.", "The rest of the states lies in shells that aren't named, such as most elements' outer s, or in no orbital, as between the atoms. Most metals' empty p shells aren't projected on, so their neighbours' counts and shares take in part of that weight.", "The remaining notes are on the crystal's structure and ground state.", "In our tests on oxides, the gap in r²SCAN with a U missed measured ones by 0.5 eV on average, and was about as often too wide as too narrow.", "r²SCAN+U can choose the wrong magnetic order, or give one to a crystal that really has none."], "caution": "The crystal's structure or ground state is in some doubt; see the notes after the results.", "structure": {"cell": {"a": 5.296, "b": 8.93, "c": 10.081, "beta": 97.83}, "sites": [["K", "2a", 0, 0, 0], ["Li", "2d", 0, 0.5, 0.5], ["Mn", "4h", 0, 0.1528, 0.5], ["Si", "8j", 0.0621, 0.3296, 0.2268], ["O", "4i", 0.1098, 0, 0.3969], ["O", "4i", 0.4528, 0, 0.8318], ["O", "8j", 0.106, 0.3212, 0.386], ["O", "8j", 0.2043, 0.2495, 0.8395]], "relaxed_in": "r²SCAN+U (U = 1.7 eV on Mn)", "starting_structure": "a measured one from the Crystallography Open Database"}, "values": {"filled_shells": {"K 3p": {"electrons_per_atom": 6.0, "centre_eV": -13.16, "lower_mark_eV": -13.2, "upper_mark_eV": -13.1}, "Mn 3d": {"electrons_per_atom": 4.9, "centre_eV": -2.95, "lower_mark_eV": -5.4, "upper_mark_eV": -0.4}, "Si 3p": {"electrons_per_atom": 0.9, "centre_eV": -6.45, "lower_mark_eV": -8.9, "upper_mark_eV": -3.9}, "O 2p": {"electrons_per_atom": 5.2, "centre_eV": -4.3, "lower_mark_eV": -7.8, "upper_mark_eV": -1.7}}, "shares_within_0.3_eV_of_the_valence_band_top_percent": {"Mn 3d": 50, "O 2p": 43, "Si 3p": 1, "the rest": 5}, "shares_within_0.3_eV_of_the_conduction_band_bottom_percent": {"Mn 3d": 52, "O 2p": 40, "Si 3p": 2, "the rest": 7}, "shares_of_the_highest_filled_state_percent": {"Mn 3d": 50, "O 2p": 43, "Si 3p": 1, "the rest": 5}, "shares_of_the_lowest_empty_state_percent": {"Mn 3d": 52, "O 2p": 39, "Si 3p": 2, "the rest": 8}}, "ground_state": {"method": "r²SCAN+U", "program": "our DFT code", "energy_above_hull_meV_per_atom": 0, "magnetic_order": "antiferromagnetic"}, "notes_on_the_results": {"notes": ["The highest energy at which K 3p holds most of the states is −13.11 eV, and the next band begins 1.90 eV above that.", "The remaining notes are on the crystal's structure and ground state.", "The electrons with a U may settle in several states, and this is the lowest that a search found in this cell."]}, "run_times": {"this_property": ["Our DFT code, r²SCAN+U single point with density of states (20 atoms, 108 k-points, 864-point k-mesh for the density of states, spin-polarised): 1.7 min on 16 vCPUs (AMD EPYC)."]}}